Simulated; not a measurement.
{"formula": "La8GeSe7", "space_group": "Fm-3m", "property": "optical response and colour of a metal", "method": {"name": "r²SCAN+rVV10", "program": "dft", "known_error": "In our tests on 21 metals, its reflectance near 633 nm missed the measured one by 4 percentage points in the median, but by 19 to 28 in copper, TiN and AuAl₂, and in an earlier test by 38 in VN."}, "notes": ["The spectrum is that of independent particles, without local fields or spin–orbit coupling. The free electrons' damping isn't calculated, but taken as 0.1 eV. The transitions between bands are smeared by 0.1 eV, and their lifetimes, which would smooth peaks and dips, are left out.", "A reflectance is a flat surface's at normal incidence, and the colour is that of its mirror reflection in daylight. They and ε are means over polarisations. The film is free-standing and has that mean ε, and the sunlight is AM1.5G. The sphere is far smaller than the wavelength, and a value for a range is a mean over photon energy. The dip is the lowest clear local minimum from 390 to 750 nm, and its place is only rough.", "r²SCAN+rVV10 misplaces the f levels of La, so the transitions from or to them are unreliable.", "The lowest plasmon is taken as the first energy at which ε₁ rises through zero with an ε₂ under 2, or under 5 if that zero is sharp. The strongest peak of energy loss can lie far higher. Over 8 eV ε₁ often grazes zero, so the plasmon can be many eV wide, and another zero could have counted. Its energy hasn't been tested against measurement."], "structure": {"cell": {"a": 12.213}, "sites": [["La", "8c", 0.25, 0.25, 0.25], ["La", "24e", 0.2461, 0, 0], ["Ge", "4a", 0, 0, 0], ["Se", "4b", 0.5, 0.5, 0.5], ["Se", "24d", 0, 0.25, 0.25]], "relaxed_in": "r²SCAN+rVV10", "starting_structure": "a guess, made by putting other elements into another crystal's structure, and relaxing or resizing it with learned potentials"}, "values": {"unscreened_plasma_energy_of_free_electrons_eV": 4.17, "lowest_plasmon_eV": 11.52, "interband_onset_eV": null, "reflectance_percent": {"450 nm": 18, "550 nm": 25, "633 nm": 25, "650 nm": 25}, "permittivity_at_633_nm": {"ε1": 1.5, "ε2": 4.7}, "dip_in_reflectance": {"wavelength_nm": 740, "reflectance_percent": 22}, "interband_ε2": {"0.5 eV": 10, "0.75 eV": 2.8, "1 eV": 2.0, "1.25 eV": 1.5, "1.5 eV": 2.0, "2 eV": 4.5, "3 eV": 3.7, "5 eV": 7.7}, "colour_CIELAB": {"L*": 57, "a*": -6, "b*": 9, "C*": 11}, "sunlight_absorbed_by_an_opaque_piece_percent": 53, "daylight_through_a_10_nm_film_percent": 61, "absorption_of_a_small_sphere_in_water_um2_per_um3": {"400 to 700 nm": 22, "700 to 1350 nm": 23}, "mean_interband_ε2_from_800_to_2500_nm": 2.7}, "ground_state": {"method": "r²SCAN+rVV10", "program": "dft", "energy_above_hull_meV_per_atom": 1, "magnetic_order": "none"}, "notes_on_the_results": {"notes": ["The mean ε₁ first rises through zero at 1.62 eV, but with an ε₂ of 3.1 that is too damped to count as a plasmon. With such a loss a zero counts only if its width is under a fifth of its energy, and this one's width is 0.45 eV. The lowest zero that is sharp, or has little loss, is the plasmon at 11.52 eV.", "Up to 8 eV, the mean ε₂ of the transitions between bands has local peaks of 5.2 at 2.3 eV and 9.1 at 5.4 eV. It is already over 1 at 0.3 eV, the lowest energy that is looked at, so no onset is given. A clear window, in which it stays under 1 just above the plasmon, is looked for only where the plasmon lies under 5 eV.", "Between 0.5 and 5 eV, a small sphere of it in water absorbs with its most prominent peak at 1.41 eV, where its cross-section for each volume is 67 μm² per μm³ and ε is −3.7 + 2.2i. The sphere's plasmon needs ε₁ near −3.5 and a small ε₂."]}, "run_times": {"this_property": ["r²SCAN+rVV10 single point with independent-particle optics (16 atoms, 5×5×5 k-mesh, 328 bands, k·p interpolation between the k-points): 2.2 min on 4 vCPUs (AMD EPYC)."]}}